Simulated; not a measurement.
{"formula": "Ni3(PO4)2", "space_group": "P2_1/c", "property": "band gap", "method": {"name": "HSE06, without phonons or spin–orbit coupling", "program": "dft", "known_error": "In our tests on 44 magnetic insulators of 3d metals, HSE06 missed the measured gap, mostly an edge of absorption, by 0.7 eV on average, and was usually too wide."}, "notes": ["The least direct gap is taken within one spin.", "HSE06's band edges were sought on its k-mesh, at points where the ground state's bands lie at or near their edges, and where its own levels pointed to a narrower gap. So a place that symmetry doesn't fix is usually taken from those bands, and is only rough.", "Excitations within a partly filled d shell can absorb light far below this gap.", "Coordinates of k are in the reciprocal axes of the conventional cell.", "The remaining notes are on the crystal's structure and ground state.", "r²SCAN+U can choose the wrong magnetic order, or give one to a crystal that really has none."], "caution": "The crystal's structure or ground state is in some doubt; see the notes after the results.", "structure": {"cell": {"a": 5.833, "b": 4.705, "c": 10.119, "beta": 91.07}, "sites": [["Ni", "2a", 0, 0, 0], ["Ni", "4e", 0.2575, 0.0133, 0.7261], ["P", "4e", 0.249, 0.578, 0.9052], ["O", "4e", 0.0341, 0.7345, 0.838], ["O", "4e", 0.2325, 0.2452, 0.3986], ["O", "4e", 0.2437, 0.6922, 0.0478], ["O", "4e", 0.4489, 0.7003, 0.8269]], "relaxed_in": "r²SCAN+U (U = 2.4 eV on Ni)", "starting_structure": "a measured one from the Crystallography Open Database"}, "values": {"band_gap_eV": 5.15, "gap_type": "between opposite spins", "valence_top_at": "Γ", "conduction_bottom_at": "near k = (0.5, 0.42, −0.06)", "least_direct_gap_eV": 5.31, "least_direct_gap_at": "zone-boundary point k = (0.5, 0, 0)", "sizes_of_the_largest_moments_within_atomic_spheres_μB": {"Ni": 1.73}}, "measured": ["Measured: band gap 4.74 eV (powder, diffuse reflectance)."], "ground_state": {"method": "r²SCAN+U", "program": "dft", "energy_above_hull_meV_per_atom": 0, "band_gap_eV": 3.91, "magnetic_order": "ferrimagnetic", "kind_of_order_is_decided_in_this_method": false}, "notes_on_the_results": {"notes": ["The valence top is in the majority spin, and the conduction bottom in the other.", "The remaining notes are on the crystal's structure and ground state.", "The magnetic order is undecided, since the lowest states are too close to rank with confidence.", "The gap depends on the order: in r²SCAN+U and on the same k-points, another state, with opposed spins and no net moment, has a gap that is 0.06 eV wider."]}, "run_times": {"this_property": ["HSE06 single point with band energies (26 atoms, 24 k-points, bands at 2 k-points, spin-polarised): 1.8 min on 16 vCPUs (AMD EPYC)."]}}